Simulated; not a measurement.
{"material": "amorphous SiO₂/largely crystalline HfO₂ with an oxide layer of 50% Ce and 50% Cs, at 3.6×10¹⁴ cations/cm²", "family": "thinner and thicker dipole layers between amorphous silica and largely crystalline hafnia", "design": {"dopant": "Ce", "codopant": "Cs", "share": 50, "cations": 4}, "added_cations_1e14_per_cm2": {"Ce": 1.81, "Cs": 1.81}, "method": "Learned potentials made this structure. NEP89 quenched the two films, and PET-MAD relaxed them, and then, with every mass set to 25 u, melted the middle of the stack at 5000 K, held it at 3200 K for 4.5 ps, cooled it to 1400 K in 9 ps and then to 100 K, and relaxed it. r²SCAN at 500 eV (PAW, Γ point, dipole correction) then relaxed it for up to 12 steps, towards 0.12 eV/Å. Atoms tagged 0 stayed where the potentials put them, and those tagged 2 moved as one body. The undoped stacks' and crystalline oxides' values were calculated beforehand in the DFT code, with the same PAW files. A threshold shift is the vacuum step of a blank, which is the same stack with a layer of HfO₂, less this stack's. The blank's layer has as many cations as this one. What HSE06 adds to the blank is taken from a blank with eight. No cell was tested for whether bonds still join the silica to the hafnia.", "check_against_measurements": "At this dose the method failed its check. With La, Al and Y, mean shifts from the blank were 0.165 V off, where predicting no shift gives 0.166, though the three came out in the measured order. From the stack with no layer, which wasn't the check's zero, they were 0.05 V off. The measured values were interpolated or scaled from other doses, and the other elements and quantities are unchecked at this one. No measured shift was compared for Ce. No measured shift was compared for Cs.", "limits": "There is no silicon channel, gate metal or fixed charge, and the layer was put at the interface by hand. The potentials have no explicit long-range electrostatics. PET-MAD's energies favour large dipoles more than r²SCAN's do, so it probably exaggerates differences between layers. The slab's free faces can set its gap. The melt's height is fixed by an assumed volume for each oxide, which the added thickness mostly repeats.", "note": "This is one small glass. Its step scatters from glass to glass by 0.6 to 1.2 V, depending on the layer, so only the mean of many is a prediction. A state's shares are as the DFT code divides it among the atoms, and another division would give other shares.", "zero_of_the_shifts": "The blank only adds HfO₂ to HfO₂, which should shift nothing, yet its vacuum step lies 0.21 ± 0.05 V from that of the stack with no layer, for an unknown cause. So the zero of these shifts is unsure by about that much, and those from the blank were mostly more negative than the measured ones.", "threshold_shift_of_all_cells_V": {"mean": -0.886, "standard_error": 0.075, "cells": 119, "mean_from_the_stack_with_no_layer": -0.658}, "r2SCAN": {"vacuum_step_hafnia_less_silica_eV": 0.451, "slab_gap_eV": 0.978, "highest_filled_state_shares": {"Si": 0.0, "O": 0.96, "Hf": 0.04, "Cs": 0.0, "Ce": 0.0}, "lowest_empty_state_shares": {"Si": 0.0, "O": 0.03, "Hf": 0.0, "Cs": 0.0, "Ce": 0.97}, "threshold_shift_V": -1.852, "largest_force_left_eV_per_angstrom": 0.119, "dopants": {"Ce": {"effective_coordination_number": 5.17, "oxygen_bond_angstrom": 2.237, "share_of_its_oxygens_on_Si": 0.33, "share_of_its_oxygens_on_Hf": 0.83}, "Cs": {"effective_coordination_number": 6.28, "oxygen_bond_angstrom": 3.204, "share_of_its_oxygens_on_Si": 0.6, "share_of_its_oxygens_on_Hf": 0.47}}, "Si_O_Si_bridges": 42, "oxygens_on_one_Si": 12, "O_O_bonds": 0}, "structure_from_the_learned_potentials": {"cell_angstrom": [10.5, 10.5, 28.0], "elements": "Si O O Si Si Si Si O O Si Si O Si O O O O O O Si O O Si O O O O Si O Si O Si O O O O O O Si O O O Si O Si O Si Si O Si O Si Si O O Si O O O O O O O Si O Si O O O O O O O O O Hf Hf Hf O O O Hf O Hf O Hf O Hf Hf Hf O O O Hf O O Hf Hf O O Hf Hf O O O Hf O O Hf O O Hf O O O O O Hf Hf O O Hf O O Hf O O Hf Hf O O O O O O O O O O O Hf O O O Cs O O Ce Cs O O Ce O", "tags": "000110000011010101110110011001011111011101001111100011011110010010101010121212222212222122112112112121211122111211212122112212222111211211211122111111111", "positions_angstrom": [[0.76, 0.581, 5.811], [4.452, 4.374, 7.977], [8.65, 3.185, 6.7], [1.949, 3.103, 11.472], [9.872, 4.166, 10.479], [4.683, 7.5, 6.51], [5.706, 1.906, 5.903], [0.191, 9.733, 6.518], [2.17, 0.05, 5.158], [8.631, 1.666, 6.111], [7.161, 6.973, 10.864], [4.11, 7.752, 10.4], [9.533, 9.768, 7.66], [0.333, 7.484, 12.947], [4.379, 6.017, 5.898], [0.487, 3.025, 10.749], [1.183, 1.844, 6.736], [0.896, 9.764, 11.539], [8.482, 3.778, 11.215], [5.299, 2.84, 13.46], [5.341, 3.475, 5.639], [5.504, 9.907, 9.212], [7.551, 4.484, 12.38], [3.704, 10.429, 7.413], [3.813, 7.754, 7.866], [4.354, 10.135, 11.519], [10.452, 5.418, 11.297], [9.352, 4.511, 7.304], [2.787, 3.875, 6.0], [1.322, 3.188, 14.428], [4.206, 8.718, 5.52], [1.255, 6.898, 15.857], [10.203, 9.999, 9.129], [0.131, 5.729, 15.99], [1.686, 1.626, 14.75], [4.826, 2.133, 12.085], [7.197, 1.58, 5.361], [8.307, 5.215, 13.59], [3.154, 4.42, 9.088], [6.622, 5.587, 11.543], [8.646, 0.603, 7.353], [3.117, 3.939, 10.651], [1.56, 3.396, 6.947], [2.054, 3.38, 8.493], [3.042, 7.498, 9.21], [1.875, 3.674, 12.973], [10.114, 6.953, 11.63], [3.904, 1.169, 11.226], [2.029, 8.75, 9.274], [7.62, 7.162, 7.659], [9.89, 1.242, 5.118], [4.726, 0.668, 8.443], [5.066, 9.048, 10.546], [2.384, 1.535, 11.568], [8.622, 8.436, 7.656], [0.688, 9.119, 10.097], [7.233, 6.854, 9.236], [4.088, 1.501, 9.644], [4.985, 1.744, 14.644], [9.582, 4.357, 8.9], [0.354, 4.46, 6.668], [8.522, 7.26, 11.673], [4.675, 0.869, 5.184], [4.265, 4.461, 6.352], [0.017, 7.664, 10.236], [3.661, 10.243, 5.788], [2.571, 5.951, 9.188], [8.454, 5.859, 7.075], [10.203, 3.306, 14.431], [5.608, 1.663, 7.52], [4.668, 4.249, 13.9], [6.298, 7.531, 6.772], [2.566, 8.809, 18.97], [6.558, 1.618, 22.88], [7.683, 8.567, 18.29], [5.12, 1.617, 21.354], [1.061, 4.268, 17.611], [10.375, 5.112, 21.35], [6.232, 10.366, 21.067], [9.002, 5.111, 22.818], [3.706, 6.872, 20.875], [10.37, 1.617, 21.351], [10.402, 4.73, 19.149], [5.117, 8.618, 21.36], [3.704, 10.37, 20.872], [7.705, 10.366, 22.452], [8.964, 3.357, 20.867], [3.99, 10.254, 18.661], [7.708, 6.865, 22.452], [7.708, 3.362, 22.45], [5.013, 8.569, 19.187], [2.846, 9.712, 14.226], [3.746, 8.622, 22.832], [8.789, 3.303, 18.805], [4.913, 3.346, 16.956], [8.958, 6.867, 20.868], [3.311, 0.624, 15.433], [8.739, 10.261, 18.756], [1.306, 8.617, 22.879], [7.597, 4.906, 18.679], [2.455, 6.867, 22.457], [3.946, 3.458, 18.761], [6.241, 3.365, 21.059], [9.882, 1.573, 19.318], [9.81, 3.357, 17.0], [3.599, 6.976, 18.719], [0.991, 3.365, 21.059], [6.563, 5.113, 22.88], [8.796, 4.764, 15.482], [4.906, 0.227, 16.817], [7.682, 6.223, 16.305], [2.457, 3.365, 22.453], [2.142, 2.806, 18.341], [0.696, 8.405, 15.544], [0.984, 6.867, 21.066], [2.599, 6.55, 15.04], [0.982, 10.368, 21.066], [1.008, 9.132, 17.649], [2.453, 10.368, 22.456], [8.998, 8.617, 22.823], [7.597, 1.571, 18.102], [6.294, 1.806, 16.553], [3.748, 1.617, 22.828], [3.713, 3.363, 20.871], [6.93, 6.695, 18.072], [6.233, 6.868, 21.069], [1.311, 5.114, 22.879], [10.369, 8.618, 21.352], [5.124, 5.114, 21.355], [10.282, 8.934, 19.188], [1.682, 7.176, 17.442], [6.826, 3.167, 12.993], [8.954, 10.368, 20.865], [4.873, 5.268, 19.321], [2.421, 0.05, 17.173], [6.558, 8.616, 22.882], [4.769, 1.594, 19.208], [7.483, 0.589, 15.439], [1.306, 1.62, 22.881], [5.006, 6.825, 17.188], [0.962, 9.304, 13.55], [2.954, 5.157, 17.814], [3.752, 5.116, 22.824], [8.998, 1.612, 22.825], [6.651, 8.492, 14.618], [9.924, 10.402, 17.091], [2.082, 3.945, 15.641], [9.391, 1.33, 15.496], [8.384, 0.72, 11.394], [9.952, 10.467, 13.917], [6.37, 8.374, 11.232], [4.084, 5.148, 15.747], [7.567, 3.204, 15.736]]}, "structure_after_r2SCAN": {"cell_angstrom": [10.5, 10.5, 28.0], "elements": "Si O O Si Si Si Si O O Si Si O Si O O O O O O Si O O Si O O O O Si O Si O Si O O O O O O Si O O O Si O Si O Si Si O Si O Si Si O O Si O O O O O O O Si O Si O O O O O O O O O Hf Hf Hf O O O Hf O Hf O Hf O Hf Hf Hf O O O Hf O O Hf Hf O O Hf Hf O O O Hf O O Hf O O Hf O O O O O Hf Hf O O Hf O O Hf O O Hf Hf O O O O O O O O O O O Hf O O O Cs O O Ce Cs O O Ce O", "tags": "000110000011010101110110011001011111011101001111100011011110010010101010121212222212222122112112112121211122111211212122112212222111211211211122111111111", "positions_angstrom": [[0.76, 0.581, 5.811], [4.452, 4.374, 7.977], [8.65, 3.185, 6.7], [1.953, 3.144, 11.455], [9.881, 4.2, 10.483], [4.683, 7.5, 6.51], [5.706, 1.906, 5.903], [0.191, 9.733, 6.518], [2.17, 0.05, 5.158], [8.631, 1.666, 6.111], [7.14, 6.986, 10.842], [4.057, 7.796, 10.404], [9.533, 9.768, 7.66], [0.302, 7.566, 12.906], [4.379, 6.017, 5.898], [0.494, 3.054, 10.732], [1.183, 1.844, 6.736], [0.915, 9.822, 11.483], [8.492, 3.832, 11.22], [5.27, 2.945, 13.387], [5.341, 3.475, 5.639], [5.498, 9.912, 9.207], [7.543, 4.536, 12.37], [3.704, 10.429, 7.413], [3.813, 7.754, 7.866], [4.368, 10.181, 11.519], [10.472, 5.464, 11.268], [9.352, 4.511, 7.304], [2.787, 3.875, 6.0], [1.266, 3.295, 14.363], [4.206, 8.718, 5.52], [1.194, 7.019, 15.764], [10.191, 10.033, 9.115], [0.069, 5.861, 15.924], [1.634, 1.744, 14.709], [4.855, 2.216, 11.996], [7.197, 1.58, 5.361], [8.268, 5.315, 13.561], [3.148, 4.436, 9.077], [6.595, 5.603, 11.507], [8.646, 0.603, 7.353], [3.128, 3.964, 10.631], [1.56, 3.396, 6.947], [2.054, 3.38, 8.493], [3.017, 7.514, 9.198], [1.871, 3.764, 12.927], [10.105, 6.995, 11.599], [3.908, 1.212, 11.216], [2.003, 8.764, 9.213], [7.62, 7.162, 7.659], [9.89, 1.242, 5.118], [4.726, 0.668, 8.443], [5.042, 9.071, 10.55], [2.396, 1.582, 11.587], [8.622, 8.436, 7.656], [0.686, 9.15, 10.066], [7.204, 6.859, 9.214], [4.054, 1.502, 9.618], [4.907, 1.867, 14.562], [9.582, 4.357, 8.9], [0.354, 4.46, 6.668], [8.511, 7.282, 11.616], [4.675, 0.869, 5.184], [4.265, 4.461, 6.352], [0.005, 7.704, 10.204], [3.661, 10.243, 5.788], [2.554, 5.964, 9.158], [8.454, 5.859, 7.075], [10.15, 3.41, 14.333], [5.608, 1.663, 7.52], [4.656, 4.368, 13.792], [6.298, 7.531, 6.772], [2.52, 8.936, 18.873], [6.527, 1.749, 22.755], [7.648, 8.651, 18.191], [5.088, 1.748, 21.23], [1.033, 4.352, 17.529], [10.344, 5.243, 21.225], [6.201, 10.496, 20.943], [8.971, 5.242, 22.694], [3.675, 7.003, 20.75], [10.339, 1.747, 21.227], [10.376, 4.834, 19.036], [5.086, 8.749, 21.235], [3.673, 10.501, 20.747], [7.674, 10.496, 22.328], [8.933, 3.487, 20.742], [3.943, 10.375, 18.557], [7.677, 6.995, 22.328], [7.677, 3.492, 22.326], [4.975, 8.68, 19.039], [2.8, 9.83, 14.143], [3.715, 8.753, 22.707], [8.758, 3.392, 18.699], [4.85, 3.481, 16.824], [8.927, 6.997, 20.743], [3.266, 0.73, 15.354], [8.694, 10.356, 18.65], [1.275, 8.748, 22.755], [7.605, 5.021, 18.51], [2.424, 6.997, 22.332], [3.926, 3.589, 18.651], [6.21, 3.496, 20.934], [9.865, 1.689, 19.177], [9.78, 3.464, 16.887], [3.542, 7.113, 18.612], [0.96, 3.495, 20.934], [6.532, 5.244, 22.755], [8.726, 4.897, 15.474], [4.868, 0.328, 16.709], [7.582, 6.368, 16.203], [2.426, 3.495, 22.329], [2.139, 2.899, 18.225], [0.626, 8.523, 15.454], [0.953, 6.997, 20.942], [2.518, 6.67, 14.915], [0.951, 10.498, 20.941], [0.969, 9.26, 17.552], [2.422, 10.498, 22.331], [8.967, 8.747, 22.698], [7.569, 1.656, 17.976], [6.227, 1.923, 16.486], [3.717, 1.748, 22.704], [3.682, 3.494, 20.746], [6.843, 6.799, 17.994], [6.202, 6.998, 20.944], [1.28, 5.245, 22.755], [10.338, 8.748, 21.227], [5.093, 5.245, 21.231], [10.248, 9.056, 19.074], [1.666, 7.316, 17.323], [6.826, 3.22, 12.98], [8.923, 10.498, 20.741], [4.894, 5.422, 19.169], [2.376, 0.183, 17.084], [6.527, 8.746, 22.758], [4.761, 1.729, 19.061], [7.4, 0.754, 15.295], [1.274, 1.751, 22.756], [4.918, 6.93, 17.034], [0.919, 9.402, 13.503], [2.894, 5.28, 17.748], [3.72, 5.246, 22.7], [8.967, 1.742, 22.7], [6.692, 8.594, 14.57], [9.861, 10.498, 16.968], [2.027, 4.082, 15.556], [9.316, 1.469, 15.426], [8.367, 0.784, 11.412], [9.93, 10.589, 13.836], [6.344, 8.378, 11.212], [4.012, 5.292, 15.643], [7.504, 3.336, 15.701]]}, "run_times": ["melt and quench of 2 cells with the learned potential PET-MAD, 64 runs (153 atoms): 3,071 to 5,132 s each on 4 vCPUs (AMD EPYC, Intel Xeon).", "r²SCAN relaxation, 125 runs (153 atoms): 310 to 4,930 s each on 16 vCPUs (AMD EPYC, Intel Xeon).", "HSE06 single point, 4 runs (153 atoms): 398 to 984 s each on 16 vCPUs (AMD EPYC, Intel Xeon).", "r²SCAN relaxation, with no result as it passed its time limit: 21,604 s on 16 vCPUs (AMD EPYC)."]}